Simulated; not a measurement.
{"formula": "C11H15Cl6NO3", "space_group": "P2_1", "property": "refractive index and optical absorption", "method": {"name": "r²SCAN+rVV10 by independent particles, moved to HSE06's gap, without excitons, local fields, phonons or spin–orbit coupling", "program": "dft", "known_error": "In our tests on three crystals of molecules or rare-gas atoms the refractive index was 6 to 9% too high, partly because their relaxed cells are denser than the measured ones."}, "notes": ["The onsets rest on HSE06's gap, which is too narrow in such crystals, and leave out excitons, which lower a real edge and so take back much of that error, or reverse it. In our two tests, that gap lay 0.3 and 0.4 eV above the measured edge of absorption.", "Coordinates of k are in the reciprocal axes of the conventional cell.", "The remaining notes are on the crystal's structure and ground state.", "In a crystal of molecules, the gap in r²SCAN+rVV10 was typically 35 to 45% narrower than by G₀W₀ in our tests."], "structure": {"cell": {"a": 5.739, "b": 11.057, "c": 13.085, "beta": 98.55}, "sites": [["C", "2a", 0.0207, 0, 0.1849], ["C", "2a", 0.0328, 0.6712, 0.9472], ["C", "2a", 0.0409, 0.6339, 0.8341], ["C", "2a", 0.1167, 0.2158, 0.2406], ["C", "2a", 0.2633, 0.6528, 0.0168], ["C", "2a", 0.2949, 0.6064, 0.4464], ["C", "2a", 0.359, 0.6472, 0.342], ["C", "2a", 0.3914, 0.964, 0.8682], ["C", "2a", 0.4422, 0.5395, 0.283], ["C", "2a", 0.4552, 0.2466, 0.644], ["C", "2a", 0.4837, 0.5713, 0.1736], ["H", "2a", -0.002, 0.2689, 0.0534], ["H", "2a", 0.0556, 0.3085, 0.2271], ["H", "2a", 0.1139, 0.1287, 0.0222], ["H", "2a", 0.1091, 0.1922, 0.3207], ["H", "2a", 0.1125, 0.5543, 0.1206], ["H", "2a", 0.2229, 0.6421, 0.8188], ["H", "2a", 0.194, 0.6829, 0.2996], ["H", "2a", 0.2993, 0.2112, 0.2269], ["H", "2a", 0.3156, 0.4654, 0.2778], ["H", "2a", 0.285, 0.2102, 0.6093], ["H", "2a", 0.3921, 0.0059, 0.6744], ["H", "2a", 0.4001, 0.149, 0.8275], ["H", "2a", 0.4363, 0.2856, 0.7186], ["H", "2a", 0.4675, 0.8002, 0.924], ["H", "2a", 0.497, 0.8199, 0.4043], ["O", "2a", 0.1826, 0.964, 0.877], ["O", "2a", 0.4515, 0.6909, 0.992], ["O", "2a", 0.4649, 0.3722, 0.1112], ["N", "2a", 0.262, 0.5978, 0.1078], ["Cl", "2a", 0.0131, 0.4582, 0.6859], ["Cl", "2a", 0.0783, 0.4876, 0.4287], ["Cl", "2a", 0.1719, 0.4053, 0.9005], ["Cl", "2a", 0.1692, 0.7291, 0.5092], ["Cl", "2a", 0.3154, 0.968, 0.1647], ["Cl", "2a", 0.4554, 0.0528, 0.469]], "relaxed_in": "r²SCAN+rVV10", "starting_structure": "a measured one from the Crystallography Open Database"}, "values": {"refractive_index_at_long_wavelengths": 1.66, "electronic_permittivity": 2.74, "refractive_index_at_589_nm": 1.67, "refractive_index_at_589_nm_by_polarisation": {"along b": 1.65, "perpendicular to the ab plane": 1.67, "along a": 1.7}, "birefringence_at_long_wavelengths": 0.053, "birefringence_at_589_nm": 0.056, "abbe_number": 54, "onset_of_direct_absorption_at_1_per_μm_eV": 6.04, "onset_above_band_gap_eV": 0.73, "onset_of_direct_absorption_at_10_per_μm_eV": 6.56, "direct_absorption_at_589_nm_per_μm": 0, "efficiency_of_an_ideal_solar_cell_0.5_μm_thick_by_direct_absorption_percent": 0.0}, "ground_state": {"method": "r²SCAN+rVV10", "program": "dft", "energy_above_hull_meV_per_atom": 224, "magnetic_order": "none"}, "notes_on_the_results": {"notes": ["Every transition is moved up by 1.27 eV, which makes the least direct gap 5.31 eV, as in HSE06. That is also its band gap.", "The transition across r²SCAN+rVV10's least direct gap, at the zone-boundary point k = (0, 0, 0.5), is weak: its Kane energy 2|p|²/m is 0.02 eV, as a mean over polarisations. The first transition at that point whose mean Kane energy is 1 eV or more lies 2.59 eV higher.", "Direct absorption that is under 1 per μm, but can still matter in a thick piece, begins at the least direct gap of 5.31 eV.", "Some polarisation reaches 1 per μm at 5.95 eV, and at 6.38 eV all of them do, a spread of 0.43 eV. The first polarisation lies nearly perpendicular to the ab plane and the last at 36° from a, 50° apart. In between, the strongest absorption falls back to 0.50 per μm, at 6.26 eV.", "Up to 12 eV, the mean ε₂, smoothed by 0.1 eV, has a peak of 2.4 at 9.6 eV.", "The remaining notes are on the crystal's structure and ground state.", "Its volume ends 6% smaller than in the measured structure from which it began. The calculation leaves out thermal and zero-point expansion."]}, "run_times": {"this_property": ["HSE06 single point with band energies (72 atoms, 8 k-points, bands at 6 k-points): 62 s on 32 vCPUs (Intel Xeon).", "r²SCAN+rVV10 single point with independent-particle optics (72 atoms, 24 k-points, 12-point k-mesh for the optics, 312 bands, k·p interpolation between the k-points): 63 s on 16 vCPUs (AMD EPYC).", "r²SCAN+rVV10 single point with independent-particle optics (72 atoms, 24 k-points, 1 k-point for the optics, 114 empty bands): 30 s on 16 vCPUs (AMD EPYC).", "Together these used 58 vCPU-minutes."]}}